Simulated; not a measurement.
{"formula": "CrWO4", "space_group": "Cmmm", "property": "quasiparticle band gap", "method": {"name": "G₀W₀ from HSE06, without phonons or spin–orbit coupling", "program": "VASP 6.6.1", "known_error": "In our tests on 15 magnetic insulators of 3d metals, G₀W₀ from HSE06 was within 0.45 eV of the measured gap, mostly an optical one, in five of divalent manganese, and 0.8 to 1.8 eV too wide in the others, but in one more, which r²SCAN leaves nearly without a gap, it was 1.1 eV too narrow."}, "notes": ["The least direct gap is taken within one spin.", "VASP gives the quasiparticle levels, in the ground state's magnetic order, and our own scripts extrapolate them in k-points and basis and interpolate them between k-points.", "Coordinates of k are in the reciprocal axes of the conventional cell.", "The remaining notes are on the crystal's structure and ground state.", "The gap in r²SCAN+U may be too narrow, but a U on Mo or W can also open a gap in a crystal that is really a metal.", "The magnetic orders were compared without spin–orbit coupling, which is strong on W, and can change which is lowest.", "r²SCAN+U can choose the wrong magnetic order, or give one to a crystal that really has none."], "caution": "Some of these results are doubtful; see the notes after them.", "structure": {"cell": {"a": 6.367, "b": 6.48, "c": 3.109}, "sites": [["Cr", "2a", 0, 0, 0], ["W", "2c", 0.5, 0, 0.5], ["O", "4h", 0.1997, 0, 0.5], ["O", "4i", 0, 0.305, 0]], "relaxed_in": "r²SCAN+U (U = 1 eV on Cr and 3 eV on W)", "starting_structure": "a calculated one from the Materials Project"}, "values": {"band_gap_eV": 1.1, "gap_type": "indirect", "valence_top_at": "near k = (0.5, 0.5, 0.28)", "conduction_bottom_at": "Γ", "least_direct_gap_eV": 2.06, "least_direct_gap_at": "near k = (0, 0.5, 0.17)", "numerical_error_eV": 0.14, "band_gap_with_spin_orbit_eV": null, "band_gap_in_HSE06_eV": 0.63, "distance_between_the_two_spins'_valence_tops_eV": 2.52, "distance_between_the_two_spins'_conduction_bottoms_eV": 0.65, "quasiparticle_weight_at_valence_top": 0.78, "quasiparticle_weight_at_conduction_bottom": 0.78}, "ground_state": {"method": "r²SCAN+U", "program": "our DFT code", "energy_above_hull_meV_per_atom": 0, "band_gap_eV": 0.78, "band_gap_with_spin_orbit_eV": 0.8, "magnetic_order": "ferromagnetic"}, "notes_on_the_results": {"notes": ["The d orbitals of Cr and W are filled as in the ground state, but neither HSE06 nor G₀W₀ has a U.", "Both edges belong to the majority spin.", "The valence top of the majority spin lies 2.52 eV above the other spin's, and the conduction bottom of the majority spin lies 0.65 eV below the other spin's. The two bottoms lie 1.07 eV apart in r²SCAN+U and 0.89 eV apart in HSE06.", "By their charge within the atoms' spheres, at the nearest k-points that were calculated, the states at the top are 59% W d and 24% O p, and those at the bottom 58% W d and 27% Cr d. Those at the other spin's bottom are 55% W d and 10% Cr d. In these runs HSE06's own gap is 0.63 eV. The electrons' permittivity ε∞, in the RPA on HSE06's orbitals, is 5.3 on the finest mesh, and 5.9 on the one before. The quasiparticles' weights Z are 0.78 at the top and 0.78 at the bottom.", "Convergence: meshes of 8 and 16 k-points, with the screening and the empty bands cut off at 100 eV, put the two edge states 0.94 eV apart. Extrapolating the mesh changes that by −0.03 eV, and extrapolating the basis by +0.19 eV. These steps are numerical, and only their sum is G₀W₀'s gap. The basis's effect was found by G₀W₀ from r²SCAN+U on a coarse mesh, with cutoffs of up to 400 eV, and carried to these states by a fit on their orbitals. The gap's numerical error is about ±0.14 eV, mostly from the basis. The error of the conduction bottoms' distance is about ±0.23 eV.", "With spin–orbit coupling and the spins along c, the gap is 1.11 eV and the two spins' conduction bottoms lie 0.64 eV apart. The shifts are those of like states in PBEsol+U, at the edges' k-points and others near them in energy. They are found in a fixed potential, so any reordering of the d orbitals is left out. Self-consistent r²SCAN+U was tried first, but didn't finish, or didn't reach this state or find its like levels. These values with the coupling are unsure, since on W the coupling may be strong enough to reorder a shell or to bring another level to the gap, which such shifts would miss.", "The basis's effect was found from orbitals whose gap on the coarse mesh is 2.0 eV, far from HSE06's. In our tests on three fluorides of Cu and Cr with such a difference, that effect was wrong by up to 0.6 eV, in either direction. The numerical error allows only 0.1 eV for this. Spin–orbit coupling on W could move the gap by tenths of an eV or more, either way.", "HSE06 can hold up moments and open a false gap in a compound of a 4d or 5d metal that is really a metal, as many ruthenates and molybdates are.", "The remaining notes are on the crystal's structure and ground state.", "The gap depends on the magnetic order: on the k-points of the final runs in r²SCAN+U, an order with opposed spins at +12.1 meV per Cr or W atom has a gap about 0.5 eV wider than the given order's.", "A U works against bonds between atoms of Mo or W, and favours moments in their place. In this crystal, atoms of Mo or W have moments, and their polyhedra share edges or faces. Not all such neighbours really bond. But if these do, their moments, their couplings and the gap may be false, and a form with shorter bonds may be more stable. An oxide may also seem much more stable than it is: of 36 with such moments, the U lowered the energy above the hull in 28, and by over 100 meV per atom in 11."]}, "run_times": {"this_property": ["VASP, G₀W₀@HSE06 quasiparticle energies with ground states in r²SCAN+U and HSE06, 2 runs (6 atoms, 176 bands, 100 eV screening cutoff, spin-polarised): 3.1 min (8 k-points) and 6.6 min (16 k-points) on 16 vCPUs (Intel Xeon).", "VASP, G₀W₀@r²SCAN+U quasiparticle energies with their ground state, 3 runs (6 atoms, 4 k-points, spin-polarised): from 64 s (176 bands, 100 eV screening cutoff) to 5.0 min (1,184 bands, 400 eV screening cutoff) on 16 vCPUs (AMD EPYC), summing to 8.8 min.", "VASP, r²SCAN+U band energies with and without spin–orbit coupling, including their ground state, with its SCF unconverged (6 atoms, 4 k-points, spin-polarised): 5.4 min on 16 vCPUs (AMD EPYC).", "VASP, PBEsol+U band energies with and without spin–orbit coupling, including ground states in r²SCAN+U and PBEsol+U (6 atoms, 4 k-points, spin-polarised): 81 s on 16 vCPUs (AMD EPYC).", "Together these used 6.7 vCPU-hours."]}}